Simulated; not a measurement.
{"formula": "Y2NiPd3Al4", "space_group": "P-4m2", "property": "orbital make-up of the electronic states", "method": {"name": "r²SCAN, with Löwdin's projections of the states", "program": "our DFT code", "known_error": "In our tests on 61 crystals, our DFT code and VASP agreed within 0.05 eV on a centre and 1 point on a share nine times in ten, but another choice of orbitals often changes a share by 10 to 60% of itself, and typically moves a centre by 0.1 eV, or by 0.3 for an early metal's d and 0.7 for a metal's p."}, "notes": ["Our DFT code projects the states on free atoms' orbitals, made orthogonal by Löwdin's method, and our own script averages over energy, so counts and shares are approximate.", "A shell's centre is the mean energy of the middle 80% of its filled states, over all its element's atoms, and its marks are the means around their 10% and 90% points. Its count includes its share of the bonds, so a formally empty shell has one too.", "Energies are from the Fermi level, and states are counted down to −12 eV, or −17 for Y 4d and Al 3p. A shell may have gaps between its marks, so its centre is a mean and needn't be a level. Weight in a distant band can pull a mark far out, and the centre too.", "Densities of states are of both spins, and are converged to about 5%, except beside narrow peaks and in dips. Those at the Fermi level are averaged over about 0.1 eV, so beside a steep edge they take in its tail.", "The rest of the states lies in shells that aren't named, such as most elements' outer s, or in no orbital, as between the atoms. Most metals' empty p shells aren't projected on, so their neighbours' counts and shares take in part of that weight.", "The d shell of Y is wide enough to take in part of the neighbours' states, so its weight in the filled states and at the Fermi level can be too high."], "values": {"filled_shells": {"Y 4d": {"electrons_per_atom": 1.9, "centre_eV": -2.31, "lower_mark_eV": -5.9, "upper_mark_eV": -0.2}, "Ni 3d": {"electrons_per_atom": 8.9, "centre_eV": -1.86, "lower_mark_eV": -2.8, "upper_mark_eV": -1.0}, "Pd 4d": {"electrons_per_atom": 9.3, "centre_eV": -3.94, "lower_mark_eV": -5.1, "upper_mark_eV": -2.6}, "Al 3p": {"electrons_per_atom": 2.3, "centre_eV": -2.89, "lower_mark_eV": -6.0, "upper_mark_eV": -0.4}}, "states_at_the_fermi_level_per_eV_per_atom": 0.67, "mean_states_per_eV_per_atom_in_ranges_from_the_fermi_level": {"−1.5 to 0 eV": 0.54, "−0.3 to 0 eV": 0.72, "0 to 0.3 eV": 0.63, "0 to 1.5 eV": 0.47}, "shares_at_the_fermi_level_percent": {"Al 3p": 36, "Y 4d": 31, "Ni 3d": 11, "Pd 4d": 11, "the rest": 11}, "states_at_the_fermi_level_per_eV_per_atom_of_its_element": {"Y 4d": 1.03, "Ni 3d": 0.75, "Pd 4d": 0.25, "Al 3p": 0.6}}, "structure": {"cell": {"a": 4.237, "c": 9.997}, "sites": [["Y", "2g", 0, 0.5, 0.2407], ["Ni", "1a", 0, 0, 0], ["Pd", "1b", 0.5, 0.5, 0], ["Pd", "2g", 0, 0.5, 0.636], ["Al", "1c", 0.5, 0.5, 0.5], ["Al", "1d", 0, 0, 0.5], ["Al", "2g", 0, 0.5, 0.8812]], "relaxed_in": "r²SCAN", "starting_structure": "a calculated one from the Alexandria database"}, "ground_state": {"method": "r²SCAN", "program": "our DFT code", "energy_above_hull_meV_per_atom": 69, "magnetic_order": "none"}, "notes_on_the_results": {"notes": ["Within 1.5 eV of the Fermi level the density of states, per eV and atom and averaged over about 0.1 eV, is highest (0.75) at −0.25 eV. Within 1.5 eV of the Fermi level it is lowest (0.33) at +1.00 eV."]}, "run_times": {"this_property": ["Our DFT code, r²SCAN single point with density of states (10 atoms, 324 k-points, 1,792-point k-mesh for the density of states): 17 s on 16 vCPUs (AMD EPYC)."]}}